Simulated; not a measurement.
{"formula": "Sr3OsO6", "space_group": "P-1", "property": "relaxed structure and formation energy", "method": {"name": "r²SCAN", "program": "dft", "known_error": "On oxides and halides in our tests, it missed measured formation enthalpies by 0.07 eV per atom and volumes by 1% on average. Its competing phases and elements may have used any of our builds. Put on one zero, their energies agreed within 0.13 meV per atom in nine of ten, but about one magnetic run in fifty ended in another state."}, "notes": ["The values with spin–orbit coupling rest on a further run, with no atom moved and the spins started along c. All the others leave it out.", "The hull is built from a list of measured and predicted phases of these elements, in the same method. Most of those were relaxed by a learned potential and then loosely by DFT, which in a few left the potential's cell as it was.", "In our tests the cohesive energies of 22 transition metals missed by 0.4 eV per atom on average, and a compound carries its elements' errors in proportion.", "A label such as Sr1 counts that element's sites, in the structure's order.", "The formation energy is relative to fcc Sr (ferromagnetic in r²SCAN, unlike the real metal; the moments lower that metal by about 8 meV per Sr atom), hcp Os and O₂ molecules.", "Without a U, r²SCAN can turn an insulating oxide or halide with moments into a metal.", "The magnetic orders were compared without spin–orbit coupling, which is strong on Os, and can change which is lowest.", "r²SCAN can give a metal moments that are too large, or that the real one lacks, and can choose the wrong order."], "caution": "Some of these results are doubtful; see the notes after them.", "structure": {"cell": {"a": 5.825, "b": 5.846, "c": 5.914, "alpha": 90.05, "beta": 118.63, "gamma": 119.01}, "sites": [["Sr", "1a", 0, 0, 0], ["Sr", "2i", 0.4953, 0.2598, 0.7248], ["Os", "1g", 0, 0.5, 0.5], ["O", "2i", 0.0238, 0.7999, 0.362], ["O", "2i", 0.0687, 0.6798, 0.816], ["O", "2i", 0.4542, 0.6741, 0.6787]], "relaxed_in": "r²SCAN", "before_relaxation": {"source": "a calculated one from the Open Quantum Materials Database", "space_group": "P-1", "cell": {"a": 5.819, "b": 5.851, "c": 5.919, "alpha": 90.24, "beta": 119.06, "gamma": 119.4}, "sites": [["Sr", "1a", 0, 0, 0], ["Sr", "2i", 0.4896, 0.2558, 0.7266], ["Os", "1g", 0, 0.5, 0.5], ["O", "2i", 0.022, 0.8006, 0.3548], ["O", "2i", 0.0868, 0.6958, 0.8238], ["O", "2i", 0.4531, 0.67, 0.6708]]}}, "values": {"formation_energy_eV_per_atom": -2.42, "energy_above_hull_meV_per_atom": 30, "cohesive_energy_eV_per_atom": 5.47, "band_gap_eV": 0.0, "states_at_fermi_level_per_eV_per_atom": null, "unenhanced_sommerfeld_coefficient_mJ_per_K2_per_mol_of_atoms": null, "density_g_per_cm3": 6.19, "volume_Å3_per_atom": 14.73, "magnetic_order": "antiferromagnetic", "kind_of_order_is_decided_in_this_method": true, "net_moment_μB_per_formula_unit": 0.0, "formation_energy_with_spin_orbit_eV_per_atom": -2.426, "band_gap_with_spin_orbit_eV": 0.0, "states_at_fermi_level_with_spin_orbit_per_eV_per_atom": null, "dimensions_of_bonding": 3, "is_polar": false, "nearest_neighbours_Å": {"Os–O": 1.91, "Sr–O": 2.38}, "neighbours": {"Sr1": "6 O (2 at 2.38, 2 at 2.42 and 2 at 2.45 Å) [SrO₆ octahedron, angles 84 to 96°]", "Sr2": "11 O (6 at 2.54 to 2.79 and 5 at 3.25 to 3.49 Å) [1 more O at 3.62 Å]", "Os": "6 O (4 at 1.91 and 2 at 1.96 Å) [OsO₆ octahedron]", "O1": "1 Os at 1.91 Å and 4 Sr (3 at 2.42 to 2.65 and 1 at 3.25 Å)", "O2": "1 Os at 1.91 Å and 4 Sr (3 at 2.45 to 2.79 and 1 at 3.33 Å)", "O3": "1 Os at 1.96 Å and 5 Sr (3 at 2.38 to 2.55 and 2 at 3.32 to 3.40 Å)"}, "shortest_distances_of_other_pairs_Å": {"Sr–Os": 3.48, "Sr–Sr": 3.59}, "lowest_mixture_of_other_formulas": [{"formula": "Sr11Os4O24", "space_group": "I4_1/a", "share_of_atoms": 0.9, "formation_energy_eV_per_atom": -2.4, "structure_is_from": "the Materials Project"}, {"formula": "SrO", "space_group": "Fm-3m", "share_of_atoms": 0.092, "formation_energy_eV_per_atom": -2.976, "structure_is_from": "the Materials Project"}, {"formula": "Os", "share_of_atoms": 0.008}], "energy_above_that_mixture_meV_per_atom": 15}, "measured": ["Measured on Sr3OsO6 (cubic B-site-ordered double perovskite, Fm-3m): saturation moment per atom 0.077 μB (film, 1.9 K, SQUID-VSM magnetometry)."], "notes_on_the_results": {"notes": ["A learned potential took the relaxation's first steps, and DFT finished it. Its relaxation looked for no distortion of lower symmetry, except any that an order of spins or orbitals brings. A separate calculation of its harmonic phonons, in the same method, gave an imaginary mode. That may mean that the crystal would distort at 0 K, but in a metal or a magnet it can also be only an error of that calculation. These values are for the structure as given.", "Through its 6 O, Sr1 shares faces with 6 Sr, edges with 2 Sr, and corners with 6 Os. Through its 11 O, Sr2 shares faces with 7 Sr and 3 Os, edges with 3 Sr and 1 Os, and corners with 10 Sr. Through its 6 O, Os shares faces with 6 Sr, edges with 2 Sr, and corners with 6 Sr.", "The crystal lies 30 meV per atom above another structure of this formula, one built by analogy with a form of Sr₃TeO₆, in space group P-1 too but with its atoms arranged differently. That structure has a formation energy of −2.449 eV per atom and 14.1 Å³ per atom, and is listed with 80 atoms in its primitive cell. On its own mesh of k-points, that structure's gap is zero in r²SCAN (a full calculation may find another magnetic order, and a gap that differs by about 1 eV).", "It has no gap, as the valence and conduction bands overlap, by at least 0.04 eV.", "With spin–orbit coupling any gap is at most 0.04 eV.", "No value is given for the states at the Fermi level or the Sommerfeld coefficient, since the states vary too steeply with energy there for an average to describe them."]}, "run_times": {"relaxation_and_ground_state": ["r²SCAN single point, 2 runs (10 atoms): 18 s (6×6×6 k-mesh, light settings) and 20 s (4×4×4 k-mesh, spin-polarised) on 4 vCPUs (AMD EPYC).", "r²SCAN single point, 12 runs (spin-polarised): from 13 s (10 atoms, 6×6×6 k-mesh, light settings) to 44 s (20 atoms, 352 k-points) on 16 vCPUs (AMD EPYC), summing to 4.3 min.", "r²SCAN relaxation, 3 runs (spin-polarised): from 43 s (20 atoms, 150 k-points, 6 steps) to 88 s (20 atoms, 144 k-points, 6 steps) on 16 vCPUs, summing to 2.9 min.", "r²SCAN single point with band energies, 2 runs (20 atoms, 352 k-points, spin-polarised): 40 s (bands at 29 k-points) and 71 s (bands at 394 k-points) on 16 vCPUs (AMD EPYC).", "r²SCAN single point with density of states (20 atoms, 64 k-points, 512-point k-mesh for the density of states, spin-polarised): 24 s on 16 vCPUs (AMD EPYC).", "r²SCAN+SOC single point with density of states (20 atoms, 64 k-points, 512-point k-mesh for the density of states): 11 min on 16 vCPUs (AMD EPYC).", "r²SCAN+SOC single point with band energies (20 atoms, 64 k-points, bands at 14 k-points): 3.0 min on 16 vCPUs (AMD EPYC).", "Together these used 6.2 vCPU-hours."]}}